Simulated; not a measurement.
{"formula": "La2Pd3AuGe4", "space_group": "P-4m2", "property": "orbital make-up of the electronic states", "method": {"name": "r²SCAN, with Löwdin's projections of the states", "program": "our DFT code", "known_error": "In our tests on 61 crystals, our DFT code and VASP agreed within 0.05 eV on a centre and 1 point on a share nine times in ten, but another choice of orbitals often changes a share by 10 to 60% of itself, and typically moves a centre by 0.1 eV, or by 0.3 for an early metal's d and 0.7 for a metal's p."}, "notes": ["Our DFT code projects the states on free atoms' orbitals, made orthogonal by Löwdin's method, and our own script averages over energy, so counts and shares are approximate.", "A shell's centre is the mean energy of the middle 80% of its filled states, over all its element's atoms, and its marks are the means around their 10% and 90% points. Its count includes its share of the bonds, so a formally empty shell has one too.", "Energies are from the Fermi level, and states are counted down to −12 eV, or −17 for La 5d, Ge 4s and Ge 4p. A shell may have gaps between its marks, so its centre is a mean and needn't be a level. Weight in a distant band can pull a mark far out, and the centre too.", "Densities of states are of both spins, and are converged to about 5%, except beside narrow peaks and in dips. Those at the Fermi level are averaged over about 0.1 eV, so beside a steep edge they take in its tail.", "The rest of the states lies in shells that aren't named, such as most elements' outer s, or in no orbital, as between the atoms. Most metals' empty p shells aren't projected on, so their neighbours' counts and shares take in part of that weight.", "The d shell of La is wide enough to take in part of the neighbours' states, so its weight in the filled states and at the Fermi level can be too high.", "The f shell of La is empty in the free atom, so its count is mixed in from other states, and its weight in the filled states and at the Fermi level depends much on the projection.", "These states are calculated without spin–orbit coupling, which would split Au 5d."], "structure": {"cell": {"a": 4.408, "c": 10.187}, "sites": [["La", "2g", 0, 0.5, 0.2537], ["Pd", "1a", 0, 0, 0], ["Pd", "2g", 0, 0.5, 0.6207], ["Au", "1b", 0.5, 0.5, 0], ["Ge", "1c", 0.5, 0.5, 0.5], ["Ge", "1d", 0, 0, 0.5], ["Ge", "2g", 0, 0.5, 0.8642]], "relaxed_in": "r²SCAN", "starting_structure": "a calculated one from the Alexandria database"}, "values": {"filled_shells": {"La 5d": {"electrons_per_atom": 2.1, "centre_eV": -2.49, "lower_mark_eV": -7.8, "upper_mark_eV": -0.3}, "La 4f": {"electrons_per_atom": 0.2, "centre_eV": -1.9, "lower_mark_eV": -5.5, "upper_mark_eV": -0.2}, "Pd 4d": {"electrons_per_atom": 9.2, "centre_eV": -3.6, "lower_mark_eV": -5.2, "upper_mark_eV": -1.9}, "Au 5d": {"electrons_per_atom": 9.5, "centre_eV": -5.13, "lower_mark_eV": -6.1, "upper_mark_eV": -3.2}, "Ge 4s": {"electrons_per_atom": 1.4, "centre_eV": -8.76, "lower_mark_eV": -10.3, "upper_mark_eV": -2.6}, "Ge 4p": {"electrons_per_atom": 2.8, "centre_eV": -3.12, "lower_mark_eV": -5.9, "upper_mark_eV": -0.5}}, "states_at_the_fermi_level_per_eV_per_atom": 0.42, "mean_states_per_eV_per_atom_in_ranges_from_the_fermi_level": {"−1.5 to 0 eV": 0.58, "−0.3 to 0 eV": 0.51, "0 to 0.3 eV": 0.41, "0 to 1.5 eV": 0.35}, "shares_at_the_fermi_level_percent": {"Ge 4p": 37, "La 5d": 27, "Pd 4d": 17, "Ge 4s": 5, "La 4f": 5, "Au 5d": 3, "the rest": 6}, "states_at_the_fermi_level_per_eV_per_atom_of_its_element": {"La 5d": 0.58, "La 4f": 0.097, "Pd 4d": 0.24, "Au 5d": 0.13, "Ge 4s": 0.053, "Ge 4p": 0.39}}, "ground_state": {"method": "r²SCAN", "program": "our DFT code", "energy_above_hull_meV_per_atom": 3, "magnetic_order": "none"}, "notes_on_the_results": {"notes": ["Within 1.5 eV of the Fermi level the density of states, per eV and atom and averaged over about 0.1 eV, is highest (0.80) at −1.10 eV. Within 1.5 eV of the Fermi level it is lowest (0.27) at +1.15 eV."]}, "run_times": {"this_property": ["Our DFT code, r²SCAN single point with density of states (10 atoms, 256 k-points, 1,575-point k-mesh for the density of states): 33 s on 16 vCPUs (AMD EPYC)."]}}